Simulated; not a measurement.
{"formula": "AlSb", "space_group": "F-43m", "property": "the elastic constants, and the bulk, shear and Young's moduli, in HSE06", "method": {"name": "small strains in HSE06, starting from the crystal as relaxed in HSE06", "program": "dft", "run_in": "HSE06", "as_run": ["The DFT code strained the relaxed crystal in HSE06. Its stresses are corrected for a coarse k-mesh by runs of r²SCAN."], "in_general": "The crystal is relaxed in HSE06, with D3 dispersion if its ground state is in HSE06+D3 or has layers, chains or molecules, and strained slightly along each independent direction, in its magnetic order. Each cell's atoms are relaxed on a coarse k-mesh, and r²SCAN's change of stress on a fine one corrects for that, except in magnetic, correlated or nearly gapless insulators. The moduli are Hill's means at 0 K. The DFT code relaxes the crystal and each strained cell's atoms, and gives the stresses. Our own scripts combine them and fit the constants."}, "notes": ["The DFT code strained the relaxed crystal in HSE06. Its stresses are corrected for a coarse k-mesh by runs of r²SCAN."], "values": {"bulk_modulus_in_HSE06_in_GPa": 56, "shear_modulus_in_HSE06_in_GPa": 33, "Young's_modulus_in_HSE06_in_GPa": 83}, "structure": {"cell": {"a": 6.171}, "sites": [["Al", "4a", 0, 0, 0], ["Sb", "4c", 0.25, 0.25, 0.25]], "relaxed_in": "HSE06", "starting_structure": "a measured one from the Crystallography Open Database"}, "notes_on_the_results": {"notes": ["Elastic constants in GPa (atoms relaxed under strains of about 1%): C₁₁ = 87.1, C₁₂ = 40.5, C₄₄ = 41.8.", "A polycrystal, by Hill's mean: bulk modulus 56.0 GPa, shear modulus 33.0 GPa, Young's modulus 82.9 GPa, Poisson's ratio 0.25.", "Held at the hybrid's lattice and not its own, and with its atoms relaxed, r²SCAN gives a bulk modulus of 56.5 GPa and a shear modulus of 32.6 GPa."]}, "run_times": {"this_calculation": ["r²SCAN relaxation in a fixed cell for the elastic constants, 3 runs (2 atoms, 7×7×7 k-mesh): from 2 s (1 step) to 7 s (3 steps) on 4 vCPUs (Intel Xeon), summing to 16 s.", "HSE06 relaxation in a fixed cell for the elastic constants, 2 runs (2 atoms, 5×5×5 k-mesh, 3 steps): 16 to 46 s each on 16 vCPUs (Intel Xeon).", "r²SCAN single point for the elastic constants, 4 runs (2 atoms): from 2 s (5×5×5 k-mesh) to 3 s (7×7×7 k-mesh) on 4 vCPUs (Intel Xeon), summing to 10 s.", "Together these used 18 vCPU-minutes."]}}